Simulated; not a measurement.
{"formula": "DyPtSb", "space_group": "F-43m", "property": "lattice thermal conductivity", "of": {"temperature_K": 600}, "method": {"name": "the phonons' Boltzmann equation with three-phonon, four-phonon and isotope scattering, and wave-like tunnelling between branches, on forces from r²SCAN", "program": "Our DFT code, phono3py 4.13 and FourPhonon 1.3, with our own scripts for the force constants", "known_error": "In our test of r²SCAN near 300 K on 44 crystals that are bonded in three dimensions, it lay typically 13% above single crystals' measured values and 50% above polycrystals', and one in ten was off by a factor of 2."}, "notes": ["The crystal is taken as perfectly ordered, and any mixing of its elements on one kind of site, as in a solid solution, would usually lower the conductivity, and greatly if their masses differ widely.", "The conductivity is a mean over directions, for the perfect lattice as it is at 0 K, whether or not that survives to this temperature.", "The force constants were fitted to the forces in 78 randomly displaced supercells, with Born charges found by perturbation theory in our DFT code with r²SCAN.", "The strongest bonds set the cubic forces' share, which says little of a loosely held atom.", "The carriers' medians are weighted by the heat that each mode carries, and that of the free path needn't be the product of the other two. These medians follow whichever modes still carry the heat, so more scattering can raise them.", "Branches are counted from the lowest at each wavevector.", "The phonons' mesh has 4,913 wavevectors, and a listed mode's share of the heat is that of all its equivalent wavevectors together. The modes nearest Γ also stand for the longer waves that the mesh misses, so their shares, and those of the lowest frequencies, depend on the mesh.", "Tunnelling between branches is in the conductivity, and is left out of the shares of the heat and of the medians.", "The 4f levels of Dy, which scatter phonons and hold heat in a real crystal, are left out.", "Wavevectors q are in the reciprocal axes of the conventional cell.", "Our tests of these vibrations against measurement had no crystal with a partly filled 4f shell in the core.", "The values leave out spin–orbit coupling.", "The remaining notes are on the crystal's structure and ground state.", "Dy is calculated as trivalent, with its 4f electrons held in the core, so their moment and levels are left out. Its PAW file is pslibrary's, regenerated with an added f projector that was set by agreement with VASP.", "The ground state's band edges weren't searched for again with spin–orbit coupling, so its gap with that may be too wide. The ground state's two gaps alone don't show whether spin–orbit coupling has inverted the bands.", "With spin–orbit coupling a gap in r²SCAN is usually too narrow, unless the bands are inverted, so it needn't be nearer the real one than the gap without.", "The ground state's values with spin–orbit coupling are our DFT code's without it, plus the changes that VASP finds in r²SCAN, since our DFT code can't add it with our PAW files that hold 4f electrons in the core."], "caution": "The crystal's structure or ground state is in some doubt; see the notes after the results.", "values": {"conductivity_W_per_m_K": 2.7, "isotopically_pure_conductivity_W_per_m_K": 2.7, "conductivity_in_100_nm_grains_W_per_m_K": 2.1, "frequency_below_which_heat_is_carried_in_100_nm_grains_cm-1": {"50%": 65, "90%": 139}, "percent_of_heat_by_the_lowest_three_branches_in_100_nm_grains": 65, "lattice_thermal_diffusivity_mm2_per_s": 1.5, "isochoric_heat_capacity_MJ_per_m3_K": 1.74, "heat_carriers": {"median_free_path_nm": 13, "median_speed_km_per_s": 1.8, "median_lifetime_ps": 5.9, "percent_of_heat_capacity_that_carries_half_the_heat": 2.4}, "frequency_below_which_heat_is_carried_cm-1": {"50%": 52, "90%": 132}, "percent_of_heat_by_frequency_cm-1": {"0 to 20": 12, "20 to 40": 26, "40 to 60": 19, "60 to 80": 12, "80 to 100": 4, "100 to 120": 10, "120 to 140": 10, "140 to 160": 6, "over 160": 1}, "percent_of_heat_by_branch": {"1": 24, "2": 19, "3": 30, "4": 7, "5": 6, "6": 7, "7 to 9": 8}, "modes_that_carry_the_most_heat": [{"branch": 3, "at": "q = (2/17, 0, 0)", "equivalent_wavevectors": 6, "frequency_cm-1": 24, "speed_km_per_s": 3.9, "lifetime_ps": 58, "percent_of_heat": 4.1}, {"branch": 3, "at": "q = (1/17, 1/17, 1/17)", "equivalent_wavevectors": 8, "frequency_cm-1": 21, "speed_km_per_s": 4.0, "lifetime_ps": 37, "percent_of_heat": 3.9}, {"branch": 3, "at": "q = (3/17, 1/17, 1/17)", "equivalent_wavevectors": 24, "frequency_cm-1": 39, "speed_km_per_s": 3.7, "lifetime_ps": 17, "percent_of_heat": 3.4}, {"branch": 2, "at": "q = (1/17, 1/17, 1/17)", "equivalent_wavevectors": 8, "frequency_cm-1": 11, "speed_km_per_s": 2.1, "lifetime_ps": 95, "percent_of_heat": 2.9}, {"branch": 1, "at": "q = (1/17, 1/17, 1/17)", "equivalent_wavevectors": 8, "frequency_cm-1": 11, "speed_km_per_s": 2.1, "lifetime_ps": 95, "percent_of_heat": 2.9}, {"branch": 1, "at": "q = (2/17, 2/17, 0)", "equivalent_wavevectors": 12, "frequency_cm-1": 18, "speed_km_per_s": 2.1, "lifetime_ps": 61, "percent_of_heat": 2.0}, {"branch": 3, "at": "q = (2/17, 2/17, 0)", "equivalent_wavevectors": 12, "frequency_cm-1": 33, "speed_km_per_s": 3.8, "lifetime_ps": 17, "percent_of_heat": 1.9}, {"branch": 1, "at": "q = (2/17, 0, 0)", "equivalent_wavevectors": 6, "frequency_cm-1": 13, "speed_km_per_s": 2.1, "lifetime_ps": 80, "percent_of_heat": 1.7}], "heat_capacity_weighted_anharmonic_linewidth_percent_of_frequency": 2.0, "cubic_forces_at_classical_thermal_displacements_percent_of_harmonic": 22, "four_phonon_percent_of_heat_carrying_phonons_scattering": 14, "tunnelling_percent_of_conductivity": 4}, "structure": {"cell": {"a": 6.568}, "sites": [["Dy", "4a", 0, 0, 0], ["Pt", "4c", 0.25, 0.25, 0.25], ["Sb", "4b", 0.5, 0.5, 0.5]], "relaxed_in": "r²SCAN", "starting_structure": "a calculated one from the Materials Project"}, "ground_state": {"method": "r²SCAN", "program": "our DFT code", "energy_above_hull_meV_per_atom": 0, "magnetic_order_without_4f_moments": "none"}, "notes_on_the_results": {"notes": ["The conductivity would be 18% higher without four-phonon scattering, and 1% higher in the relaxation-time approximation.", "Our own correction for the longest sound waves, which phono3py's mesh samples poorly, gives 8% of the conductivity.", "The grains' walls are taken to scatter every phonon. The conductivity in grains includes 0.09 W/(m K) of tunnelling, which was calculated again with the walls' scattering added to the modes' widths.", "Tunnelling isn't calculated again for the mean values without four-phonon scattering and with one isotope of each element, but is held at 0.09 W/(m K).", "By the fitted force constants, the lowest optical mode at Γ is 126 cm⁻¹, with 55% of its kinetic energy on Pt and 36% on Sb; and the lowest mode of the waves that double the cell, at L, is 64 cm⁻¹, moving the atoms mostly across the wavevector, with 68% of its kinetic energy on Pt and 25% on Dy. A mode can be low because its atoms are heavy, so these shares needn't show which atom is held most loosely.", "A separate calculation of its harmonic spectrum, by frozen waves, found no imaginary mode at its own wavevectors.", "The remaining notes are on the crystal's structure and ground state.", "Without spin–orbit coupling, a narrow gap in r²SCAN of a compound of Sb, Te, Hg or Tl can be too wide as well as too narrow."]}, "run_times": {"this_property": ["Drawing of randomly displaced supercells: 1 s on 4 vCPUs (Intel Xeon).", "Our DFT code, r²SCAN single point, 76 runs: from 14 s (21 atoms, 54 k-points) to 67 s (30 atoms, 80 k-points) on 16 vCPUs (AMD EPYC), summing to 35 min.", "Our DFT code, r²SCAN single point, 6 runs (18 atoms, 36 k-points): 32 to 44 s each on 4 vCPUs (AMD EPYC), summing to 3.8 min.", "Our DFT code, r²SCAN DFPT permittivity and Born charges with their ground state (3 atoms, 8×8×8 k-mesh, 10×10×10 non-uniform k-mesh for the field's response in a reduced basis): 86 s on 4 vCPUs (AMD EPYC).", "phono3py and FourPhonon, phonon Boltzmann transport with three-phonon scattering and randomly sampled four-phonon processes, after a fit of force constants to given forces (3 atoms, 4,913 three-phonon q-points): 73 s on 16 vCPUs (Intel Xeon).", "Together these used 9.9 vCPU-hours."]}}